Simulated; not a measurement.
{"formula": "Sm2Be2GeO7", "space_group": "P-42_1m", "property": "lattice thermal conductivity", "of": {"temperature_K": 600}, "method": {"name": "the phonons' Boltzmann equation with three-phonon, four-phonon and isotope scattering, and wave-like tunnelling between branches, on forces from r²SCAN", "program": "Our DFT code, phono3py 4.13 and FourPhonon 1.3, with our own scripts for the force constants", "known_error": "In our test of r²SCAN near 300 K on 44 crystals that are bonded in three dimensions, it lay typically 13% above single crystals' measured values and 50% above polycrystals', and one in ten was off by a factor of 2."}, "notes": ["The conductivity is a mean over directions, for the perfect lattice as it is at 0 K, whether or not that survives to this temperature.", "The force constants were fitted to the forces in 58 randomly displaced supercells, with Born charges found by perturbation theory in our DFT code with r²SCAN.", "The strongest bonds set the cubic forces' share, which says little of a loosely held atom.", "The carriers' medians are weighted by the heat that each mode carries, and that of the free path needn't be the product of the other two. These medians follow whichever modes still carry the heat, so more scattering can raise them.", "Branches are counted from the lowest at each wavevector.", "The phonons' mesh has 225 wavevectors, and a listed mode's share of the heat is that of all its equivalent wavevectors together. The modes nearest Γ also stand for the longer waves that the mesh misses, so their shares, and those of the lowest frequencies, depend on the mesh.", "Tunnelling between branches is in the conductivity, and is left out of the shares of the heat and of the medians.", "The 4f levels of Sm, which scatter phonons and hold heat in a real crystal, are left out.", "Wavevectors q are in the reciprocal axes of the conventional cell.", "Our tests of these vibrations against measurement had no crystal with a partly filled 4f shell in the core.", "The remaining notes are on the crystal's structure and ground state.", "Sm is calculated as trivalent, with its 4f electrons held in the core, so their moment and levels are left out. Its PAW file is pslibrary's, regenerated with an added f projector that was set by agreement with VASP.", "Sm's empty 4f level may really lie below the conduction band, and narrow the gap.", "The gap in r²SCAN is usually too narrow, unless a real 4f level lies inside it."], "structure": {"cell": {"a": 7.504, "c": 4.849}, "sites": [["Sm", "4e", 0.1589, 0.6589, 0.4955], ["Be", "4e", 0.3659, 0.8659, 0.0434], ["Ge", "2a", 0, 0, 0], ["O", "2c", 0, 0.5, 0.8239], ["O", "4e", 0.358, 0.858, 0.7183], ["O", "8f", 0.0789, 0.1724, 0.7911]], "relaxed_in": "r²SCAN", "starting_structure": "a measured one from the Crystallography Open Database"}, "values": {"conductivity_W_per_m_K": 3.6, "conductivity_by_axis_W_per_m_K": {"a": 3.5, "b": 3.5, "c": 3.9}, "isotopically_pure_conductivity_W_per_m_K": 3.6, "conductivity_in_100_nm_grains_W_per_m_K": 2.6, "conductivity_by_axis_within_one_100_nm_grain_W_per_m_K": {"a": 2.6, "b": 2.6, "c": 2.4}, "frequency_below_which_heat_is_carried_in_100_nm_grains_cm-1": {"50%": 70, "90%": 313}, "percent_of_heat_by_the_lowest_three_branches_in_100_nm_grains": 73, "lattice_thermal_diffusivity_mm2_per_s": 1.1, "isochoric_heat_capacity_MJ_per_m3_K": 3.25, "heat_carriers": {"median_free_path_nm": 45, "median_speed_km_per_s": 3.5, "median_lifetime_ps": 9.7, "percent_of_heat_capacity_that_carries_half_the_heat": 0.29}, "frequency_below_which_heat_is_carried_cm-1": {"50%": 53, "90%": 178}, "percent_of_heat_by_frequency_cm-1": {"0 to 50": 32, "50 to 100": 51, "100 to 150": 6, "150 to 200": 2, "200 to 250": 1, "250 to 300": 1, "300 to 350": 1, "350 to 400": 1, "over 400": 5}, "percent_of_heat_by_branch": {"1": 24, "2": 31, "3": 28, "4": 1, "5": 0, "6": 0, "7 to 72": 16}, "modes_that_carry_the_most_heat": [{"branch": 3, "at": "q = (0, 0, 1/9)", "equivalent_wavevectors": 2, "frequency_cm-1": 50, "speed_km_per_s": 6.4, "lifetime_ps": 43, "percent_of_heat": 12.8}, {"branch": 1, "at": "q = (1/5, 0, 1/9)", "equivalent_wavevectors": 8, "frequency_cm-1": 43, "speed_km_per_s": 3.5, "lifetime_ps": 22, "percent_of_heat": 7.7}, {"branch": 2, "at": "q = (1/5, 0, 0)", "equivalent_wavevectors": 4, "frequency_cm-1": 35, "speed_km_per_s": 3.8, "lifetime_ps": 27, "percent_of_heat": 7.1}, {"branch": 3, "at": "q = (1/5, 0, 0)", "equivalent_wavevectors": 4, "frequency_cm-1": 59, "speed_km_per_s": 6.1, "lifetime_ps": 10, "percent_of_heat": 6.6}, {"branch": 2, "at": "q = (1/5, 0, 1/9)", "equivalent_wavevectors": 8, "frequency_cm-1": 44, "speed_km_per_s": 3.6, "lifetime_ps": 18, "percent_of_heat": 6.5}, {"branch": 2, "at": "q = (1/5, 1/5, 1/9)", "equivalent_wavevectors": 8, "frequency_cm-1": 54, "speed_km_per_s": 3.3, "lifetime_ps": 14, "percent_of_heat": 4.2}, {"branch": 1, "at": "q = (1/5, 0, 0)", "equivalent_wavevectors": 4, "frequency_cm-1": 32, "speed_km_per_s": 3.5, "lifetime_ps": 16, "percent_of_heat": 3.4}, {"branch": 3, "at": "q = (1/5, 0, 1/9)", "equivalent_wavevectors": 8, "frequency_cm-1": 73, "speed_km_per_s": 5.1, "lifetime_ps": 3.9, "percent_of_heat": 2.9}], "heat_capacity_weighted_anharmonic_linewidth_percent_of_frequency": 3.9, "cubic_forces_at_classical_thermal_displacements_percent_of_harmonic": 22, "four_phonon_percent_of_heat_carrying_phonons_scattering": 9, "tunnelling_percent_of_conductivity": 17}, "ground_state": {"method": "r²SCAN", "program": "our DFT code", "energy_above_hull_meV_per_atom": 0, "magnetic_order_without_4f_moments": "none"}, "notes_on_the_results": {"notes": ["The conductivity would be 8% higher without four-phonon scattering, and unchanged in the relaxation-time approximation.", "Our own correction for the longest sound waves, which phono3py's mesh samples poorly, gives 19% of the conductivity.", "The grains' walls are taken to scatter every phonon. The conductivity in grains includes 0.63 W/(m K) of tunnelling, which was calculated again with the walls' scattering added to the modes' widths. The values by axis within one grain include tunnelling.", "Tunnelling isn't calculated again for the mean values without four-phonon scattering and with one isotope of each element, but is held at 0.63 W/(m K).", "By the fitted force constants, the lowest optical mode at Γ is 95 cm⁻¹, moving the atoms mostly along c, with 84% of its kinetic energy on Sm and 11% on O; and the lowest mode of the waves that double the cell, at X, is 71 cm⁻¹, moving the atoms mostly along c, with 70% of its kinetic energy on Sm, 17% on O and 11% on Ge. A mode can be low because its atoms are heavy, so these shares needn't show which atom is held most loosely.", "A separate calculation of its harmonic spectrum, by frozen waves, found no imaginary mode at its own wavevectors."]}, "run_times": {"this_property": ["Drawing of randomly displaced supercells: 2 s on 4 vCPUs (Intel Xeon).", "Our DFT code, r²SCAN single point, 50 runs: from 8 s (72 atoms, 6 k-points) to 28 s (120 atoms, 2×2×2 k-mesh) on 16 vCPUs, summing to 11 min.", "Our DFT code, r²SCAN single point, 12 runs: from 16 s to 25 s (both of those: 72 atoms, 4 k-points) on 4 vCPUs (AMD EPYC), summing to 4.4 min.", "Our DFT code, r²SCAN DFPT permittivity and Born charges with their ground state (24 atoms, 45 k-points, 96-point k-mesh for the field's response in a reduced basis): 2.0 min on 16 vCPUs (Intel Xeon).", "phono3py and FourPhonon, phonon Boltzmann transport with three-phonon scattering and randomly sampled four-phonon processes, after a fit of force constants to given forces (24 atoms, 225 three-phonon q-points): 2.9 min on 16 vCPUs (AMD EPYC).", "Together these used 4.6 vCPU-hours."]}}